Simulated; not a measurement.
{"capacitor": "A film of polar (Pca2₁) Hf₀.₅Zr₀.₅O₂ (001), 8 cation planes thick, at the polar bulk's lattice, between LaO-ended LaNiO₃(001) electrodes", "model": "It's a periodic stack at 0 K, which starts as one domain with abrupt, coherent interfaces, though the search may move their outermost anions. One slab of the electrode joins the film's top to the next image's bottom, which shorts the capacitor. The cell's area is 26.4 Å², each plane has 2 of the film's cations, and the electrodes are strained onto it. The alloy is one ordered arrangement, with the same composition in every layer, so its gap can differ from a random alloy's. Unless a change is named, the film starts stoichiometric, with each face ending in half of a plane of O, one for each outermost cation. Polarisation is counted from the cubic fluorite's, with every O kept between its two planes of cations.", "method": "Plane-wave PAW DFT in VASP 6.6.1 at 520 eV, with 6 irreducible k-points, Gaussian smearing of 0.15 eV and no spin. For each face the learned potential PET-MAD proposed structures, from a basin-hopping search of the registry and the outermost atoms' places, at one orientation of the electrode. Where it found several low ones, they were ranked by three DFT steps each, in a film of 6 cation planes whose middle was held as in the bulk. The whole stack's atoms and its third cell vector were then relaxed in r²SCAN+rVV10, with PET-MAD proposing the steps. Every other method is a single point on that structure. A barrier is the distance from the Fermi level to the film's band edge, extrapolated to its outermost cations along the straight line of the electrostatic potential at its middle's atoms, whose slope is the field. In a polar (001) fluorite that line is fitted with a tail from each face, which falls to 31% a plane, so its field is the one that the middle would have without the faces' distortions. r²SCAN+rVV10's edges are those of a crystal that repeats the film's middle, on a Γ-centred mesh and without spin–orbit coupling. Each other method's edges are those, moved by its difference from r²SCAN+rVV10 in the bulk. r²SCAN+rVV10, PBEsol, LDA and RPBE, whose gaps are too small, are each self-consistent in the whole stack. The values with HSE06's edges keep r²SCAN+rVV10's potential and Fermi level in the stack. The polarisation is the Berry phase of the crystal that repeats the middle, and the displacement field adds the electrons' response to the film's field, by PBEsol's optical permittivity. A layer's offset is null where it lacks a fifth or more of the bulk's anions. A contact is a pair within 1.2 times the sum of its covalent radii, and isn't a bond where anions lie between two metals.", "known_errors": "These ideal interfaces miss our marks against measured ones, which are rough, oxidised and full of defects. Our 52 barriers with HSE06's edges are a mean of 0.6 eV (28%) off, counting three that we couldn't calculate as wholly wrong, and their changes between electrodes 0.47 eV (94%), with 71% of signs right. In GaN the Fermi level always came out too near the valence band, by up to 1.2 eV. In our own tests, HSE06 in the whole stack differed from its edges alone by a mean of 0.15 eV, and by up to 0.7 (25%). An electrode twice as thick moved two stacks' barriers by up to 0.07 eV (3%), and Quantum ESPRESSO matched VASP's PBEsol barriers to a mean of 0.01 eV (under 1%). The barriers' changes on switching also miss our mark. Eight are a mean of 0.7 eV (130%) from measured ones, which is worse than guessing no change. SrRuO₃'s screening length on BaTiO₃ is 2.1 and 3.4 times two measured ones. An electrode twice as thick moved two stacks' changes by 0.05 eV (14 and 10%). Faces of nearly the same energy can have very different barriers, and the search can miss a lower one. Between HfO₂, Hf₀.₅Zr₀.₅O₂ and ZrO₂ on one electrode, beyond the usual shift between those films, 30% of the barriers differed by over 0.25 eV (14% of their mean), and the worst by 2.5 eV, which can reverse the change on switching. So such a difference may come from the face that was found, and not from the film or electrode.", "doubts": ["The electrode is strained by up to 6.2%."], "the_film's_bulk": {"lattice": "stress-free", "atoms_in_its_cell": 12, "that_cell's_r²SCAN+rVV10_edges_A": [5.245, 5.035, 5.057], "angles_deg": [90.0, 90.0, 90.0], "gaps_eV": {"r²SCAN+rVV10": 4.59, "PBEsol": 4.03, "LDA": 3.97, "RPBE": 4.14, "TASK": 5.33, "HSE06": 5.75}, "the_polar_phase's_r²SCAN+rVV10_polarisation_across_the_film_uC_per_cm2": 54.7, "its_PBEsol_optical_permittivity": 5.22}, "the_electrodes": {"crystal": "cubic perovskite LaNiO₃", "face": "LaO-ended LaNiO₃(001)", "r²SCAN+rVV10_bulk_a_b_c_A": [3.795, 3.795, 3.795], "principal_strains_to_fit_the_film_percent": [-2.3, -6.2], "atomic_planes": 7, "atoms_in_its_first_plane": {"O": 2, "La": 2}}, "on_switching": {"about": "The downward state is the upward one inverted. Each polarity has its own lowest interfaces, so these include any change in their bonding or registry, which a real electrode may not follow. The effective screening length is ε₀ times the barrier's change over the displacement field's, and is negative where that bonding outweighs the imperfect screening."}, "polarised_upwards": {"outcome": "It stays polar, with 96% of the bulk's polarisation across its middle.", "between_the_outermost_cation_planes_A": 17.73, "barriers_at_the_bottom_and_top_eV": {"HSE06's edges on r²SCAN+rVV10's line-up": {"for_electrons": [3.37, 3.0], "for_holes": [2.36, 2.73]}, "r²SCAN+rVV10": {"for_electrons": [2.95, 2.57], "for_holes": [1.62, 2.0]}, "PBEsol": {"for_electrons": [2.7, 2.35], "for_holes": [1.31, 1.65]}, "LDA": {"for_electrons": [2.69, 2.31], "for_holes": [1.26, 1.64]}, "RPBE": {"for_electrons": [2.74, 2.4], "for_holes": [1.38, 1.72]}, "PBEsol_on_a_finer_k-mesh": {"for_electrons": [2.7, 2.36], "for_holes": [1.3, 1.65]}, "r²SCAN+rVV10_with_spin": {"for_electrons": [2.99, 2.63], "for_holes": [1.59, 1.94]}}, "r²SCAN+rVV10_in_the_middle": {"upward_polarisation_of_its_structure_at_no_field_uC_per_cm2": 52.4, "upward_displacement_field_uC_per_cm2": 51.4, "strain_across_the_film_percent": 0.1}, "r²SCAN+rVV10_cation_planes_from_the_bottom": {"height_A": [0.0, 2.51, 5.05, 7.58, 10.11, 12.64, 15.18, 17.73], "cations'_offset_above_their_layer's_anions_A": [null, 0.28, 0.28, 0.28, 0.28, 0.28, 0.27, null], "that_offset_in_the_bulk_A": [0.29, 0.29, 0.29, 0.29, 0.29, 0.29, 0.29, 0.29], "states_at_the_Fermi_level_per_eV_and_cation": [0.0049, 0.00032, 1.9e-05, 1.7e-06, 4.1e-07, 4e-06, 4.4e-05, 0.0016], "cations'_mean_Bader_charge_e": [2.63, 2.67, 2.67, 2.67, 2.67, 2.67, 2.67, 2.65]}, "r²SCAN+rVV10_interfaces": {"bottom": {"outermost_cations_to_the_electrode's_first_plane_A": 2.73, "that_plane's_buckling_A": 0.98, "outermost_non-metals'_heights_beyond_those_cations_A": {"O": [1.19, 1.2]}, "contacts_from_the_film_to_the_electrode": [{"pair": "Hf–O", "per_nm2": 3.8, "shortest_and_mean_A": [2.1, 2.1]}, {"pair": "O–La", "per_nm2": 15.1, "shortest_and_mean_A": [2.41, 2.45]}, {"pair": "Hf–La", "per_nm2": 15.1, "shortest_and_mean_A": [3.64, 3.79]}, {"pair": "Zr–La", "per_nm2": 15.1, "shortest_and_mean_A": [3.68, 3.96]}], "Bader_charge_of_the_electrode's_nearer_half_e_per_nm2": 2.31, "outermost_non-metals'_mean_Bader_charges_e": {"O": -1.32}, "search": "PET-MAD relaxed 192 structures, and DFT tried 3. In J/m² over the chosen one they had 0.00, 0.03, 0.10 in r²SCAN+rVV10, roughly, and 0.00, 0.01, 0.23 on PET-MAD."}, "top": {"outermost_cations_to_the_electrode's_first_plane_A": 1.92, "that_plane's_buckling_A": 1.39, "outermost_non-metals'_heights_beyond_those_cations_A": {"O": [0.86, 0.88]}, "contacts_from_the_film_to_the_electrode": [{"pair": "Hf–O", "per_nm2": 7.6, "shortest_and_mean_A": [2.1, 2.13]}, {"pair": "Zr–O", "per_nm2": 7.6, "shortest_and_mean_A": [2.12, 2.14]}, {"pair": "O–La", "per_nm2": 15.1, "shortest_and_mean_A": [2.46, 2.49]}, {"pair": "Zr–La", "per_nm2": 15.1, "shortest_and_mean_A": [3.6, 3.67]}, {"pair": "Hf–La", "per_nm2": 15.1, "shortest_and_mean_A": [3.61, 3.67]}], "how_its_atoms_are_counted": "Some like atoms of neighbouring planes overlap in height. ", "Bader_charge_of_the_electrode's_nearer_half_e_per_nm2": -1.62, "outermost_non-metals'_mean_Bader_charges_e": {"O": -1.35}, "search": "PET-MAD relaxed 192 structures, and DFT tried 4. In J/m² over the chosen one they had 0.02, 0.03, 0.00, 0.00 in r²SCAN+rVV10, roughly, and -0.00, -0.00, 0.00, 0.00 on PET-MAD."}}, "r²SCAN+rVV10_structure": {"formula": "O52Zr8Hf8La8Ni6", "cell_A": [[0.002, 5.035, 0.0], [-5.245, 0.0, 0.0], [-1.996, 0.057, 35.303]], "atoms_x_y_z_A": "O -0.25 4.97 -7.06; La -0.32 2.45 -6.96; La -2.94 4.97 -6.92; O -2.88 2.47 -6.91; O -4.44 1.43 -5.08; O -1.79 0.90 -5.02; Ni -0.22 4.97 -4.97; Ni -2.86 2.40 -4.92; O -1.30 3.48 -4.84; O -3.93 3.96 -4.74; O -2.84 2.22 -3.06; La -0.11 2.55 -2.94; La -2.69 4.86 -2.84; O -0.32 0.51 -2.08; O -4.07 3.69 -1.20; O -1.49 3.48 -1.19; Hf -0.19 4.83 -0.11; Zr -2.81 2.67 0.11; O -2.00 0.82 0.51; O -4.61 1.55 0.68; O -3.93 3.98 1.31; O -1.27 3.57 1.31; Zr -2.49 4.97 2.51; Hf -5.11 2.59 2.51; O -3.33 1.65 3.18; O -0.73 0.91 3.23; O -4.05 3.98 3.80; O -1.42 3.59 3.80; Hf -0.20 4.94 5.05; Zr -2.81 2.61 5.06; O -1.96 0.89 5.74; O -4.59 1.61 5.75; O -3.89 3.97 6.32; O -1.25 3.58 6.32; Hf -5.11 2.61 7.58; Zr -2.49 4.95 7.59; O -3.35 1.63 8.27; O -0.72 0.92 8.30; O -4.06 3.98 8.85; O -1.42 3.58 8.85; Hf -0.20 4.94 10.11; Zr -2.82 2.60 10.12; O -1.96 0.89 10.81; O -4.59 1.60 10.83; O -3.89 3.97 11.38; O -1.24 3.58 11.38; Hf -5.11 2.61 12.64; Zr -2.49 4.95 12.65; O -3.35 1.63 13.34; O -0.72 0.92 13.37; O -4.07 3.97 13.91; O -1.42 3.58 13.91; Zr -2.83 2.60 15.18; Hf -0.21 4.94 15.18; O -1.95 0.89 15.89; O -4.58 1.59 15.93; O -3.92 3.98 16.45; O -1.28 3.55 16.45; Hf -5.06 2.63 17.73; Zr -2.44 4.93 17.74; O -1.13 1.29 18.59; O -3.76 1.24 18.61; O -3.75 3.73 18.96; O -1.11 3.83 18.96; La -5.04 0.08 20.35; La -2.42 2.45 20.35; O -3.78 3.95 21.96; O -1.15 3.60 21.97; Ni -2.29 5.02 22.21; Ni -4.92 2.53 22.24; O -3.43 1.43 22.38; O -0.80 1.08 22.42; La -2.16 2.46 24.33; La -4.79 0.04 24.35; O -2.25 4.91 24.40; O -4.86 2.61 24.41; O -3.31 1.51 26.25; O -0.68 0.99 26.26; Ni -4.87 2.53 26.34; Ni -2.25 5.00 26.34; O -1.21 3.48 26.40; O -3.84 4.05 26.42"}}, "notes_on_the_results": {"doubts": ["In this stack, the bottom electrode's plane 1, counted from the film, rearranged, with atoms 0.5 Å (rms) from its crystal's sites.", "In this stack, the top electrode's plane 1, counted from the film, rearranged, with atoms 1.2 Å (rms) from its crystal's sites."]}, "run_times": ["r²SCAN+rVV10 relaxation of the film's bulk crystal in VASP (12 atoms): 974 s on 32 vCPUs (AMD EPYC).", "r²SCAN+rVV10, PBEsol, LDA, RPBE, TASK band edges of the film's bulk crystal in VASP (12 atoms): 110 s on 32 vCPUs (AMD EPYC).", "HSE06 band edges of the film's bulk crystal in VASP (12 atoms): 2,856 s on 32 vCPUs (AMD EPYC).", "r²SCAN+rVV10 Berry phases and PBEsol optical permittivity of the film's bulk crystal in VASP (12 atoms): 1,084 s on 32 vCPUs (AMD EPYC).", "r²SCAN+rVV10 relaxation of an electrode's bulk crystal in VASP (5 atoms): 540 s on 16 vCPUs (AMD EPYC).", "search for an interface's structure with the learned potential PET-MAD, 2 runs (58 atoms): 321 to 525 s each on 32 vCPUs (Intel Xeon).", "first relaxation of a capacitor with the learned potential PET-MAD, 7 runs (70 to 82 atoms): 19 to 23 s each on 8 vCPUs (AMD EPYC).", "r²SCAN+rVV10 relaxation of a capacitor in VASP, with steps from PET-MAD, 7 runs (70 to 82 atoms): 1,513 to 3,575 s each on 32 vCPUs (AMD EPYC, Intel Xeon).", "r²SCAN+rVV10 single point of a capacitor in VASP, with Bader charges by critic2 (82 atoms): 746 s on 32 vCPUs (AMD EPYC).", "PBEsol, LDA, RPBE single points of a capacitor in VASP (82 atoms): 666 s on 32 vCPUs (Intel Xeon).", "PBEsol single point of a capacitor in VASP (82 atoms): 982 s on 32 vCPUs (AMD EPYC).", "r²SCAN+rVV10 single point of a capacitor with spin in VASP (82 atoms): 1,872 s on 32 vCPUs (AMD EPYC).", "single points of a capacitor in VASP, with no result: 940 s on 32 vCPUs (AMD EPYC).", "r²SCAN+rVV10 band edges and Berry phase of a crystal that repeats the film's middle in VASP (12 atoms): 98 s on 32 vCPUs (AMD EPYC)."]}